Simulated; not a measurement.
{"formula": "Co(CH4N2S)2(SCN)2", "space_group": "P-1", "property": "phonon spectrum", "method": {"name": "harmonic phonons by finite displacements in r²SCAN+rVV10", "program": "The DFT code for the forces and phonopy 4.13 for the interpolation, with our own scripts for the force constants and sums", "known_error": "In our tests of r²SCAN on magnetic insulators, mostly with a U, the highest optical frequency at Γ, without any longitudinal shift, was typically 1% from the measured one and at worst 35% (17 crystals), and the entropy, which lacks the spins' part, up to 22% too low (4)."}, "notes": ["The force constants are from frozen waves at 8 distinct wavevectors, on a superlattice that is at least 7 Å across.", "The LO–TO splitting is from Born charges and ε∞ found by perturbation theory with PBEsol+U, on the crystal as relaxed in PBEsol+U, with a U of 3.32 eV on Co, so the longitudinal modes and the highest frequency are less sure than the rest.", "The optical frequencies at Γ are without the shift of the longitudinal modes.", "The sums over the modes are given whether or not the crystal survives to each temperature, and leave out anharmonicity, thermal expansion and the spins' part.", "An instability between the calculated wavevectors could be missed, as could a weak one to a uniform strain.", "The Debye temperature is that of a Debye spectrum with the same mean frequency, and can lie far from the usual one, which rests on the sound waves.", "The dispersion's lines are in the reciprocal axes of the conventional cell, and run from Γ up to the wave that doubles the primitive cell. A point with * is interpolated, which is least sure for the lowest branches, and can make a real mode imaginary. At ζ = 0 the longitudinal modes have their shift for that direction. On a superlattice under 10 Å across, a low mode with * can be off by half or more, as one was in our test of HfVGe.", "Wavevectors q are in the reciprocal axes of the conventional cell.", "The remaining notes are on the crystal's structure and ground state.", "Without a U, the gap in r²SCAN+rVV10 of a compound with moments on an open d shell can be several times too narrow.", "r²SCAN+rVV10 can choose the wrong magnetic order, or give one to a crystal that really has none."], "caution": "Some of these results are doubtful; see the notes after them.", "structure": {"cell": {"a": 3.785, "b": 7.47, "c": 10.063, "alpha": 92.1, "beta": 98.39, "gamma": 105.64}, "sites": [["Co", "1a", 0, 0, 0], ["C", "2i", 0.0587, 0.1799, 0.2902], ["C", "2i", 0.4744, 0.7036, 0.1946], ["N", "2i", 0.0954, 0.099, 0.1926], ["N", "2i", 0.4174, 0.4496, 0.7901], ["N", "2i", 0.4386, 0.8031, 0.3003], ["H", "2i", 0.3649, 0.4969, 0.6981], ["H", "2i", 0.3603, 0.9213, 0.2857], ["H", "2i", 0.4026, 0.5298, 0.8717], ["H", "2i", 0.5185, 0.7724, 0.3957], ["S", "2i", 0.0092, 0.2908, 0.424], ["S", "2i", 0.383, 0.7713, 0.0328]], "relaxed_in": "r²SCAN+rVV10", "starting_structure": "a measured one from the Crystallography Open Database"}, "values": {"has_imaginary_modes": false, "highest_frequency_cm-1": 3557, "optical_frequencies_at_gamma_cm-1": [61, 74, 86, 95, 100, 111, 116, 119, 138, 142, 149, 156, 164, 165, 177, 180, 188, 211, 214, 224, 231, 306, 410, 422, 452, 460, 469, 477, 479, 489, 490, 500, 519, 532, 548, 567, 602, 604, 708, 713, 747, 750, 844, 849, 1070, 1071, 1126, 1127, 1412, 1418, 1540, 1550, 1637, 1645, 1650, 1655, 2102, 2114, 3383, 3384, 3412, 3417, 3523, 3527, 3528, 3538], "highest_longitudinal_frequency_at_gamma_cm-1": 3557, "frequencies_at_zone_boundary_cm-1": {"q = (0, 0, 1/2)": [28, 41, 45, 64, 72, 79, 97, 99, 106, 117, 118, 138, 142, 148, 162, 162, 168, 174, 179, 180, 209, 216, 227, 229, 314, 411, 422, 454, 461, 468, 473, 479, 487, 495, 502, 520, 529, 551, 566, 602, 605, 711, 713, 747, 750, 846, 848, 1067, 1074, 1127, 1128, 1414, 1426, 1542, 1548, 1644, 1646, 1651, 1651, 2118, 2124, 3386, 3387, 3415, 3419, 3527, 3527, 3529, 3541], "q = (0, 1/2, 0)": [39, 49, 56, 67, 70, 77, 87, 93, 108, 111, 131, 134, 141, 145, 152, 170, 177, 178, 181, 186, 210, 216, 229, 232, 308, 413, 422, 455, 461, 469, 477, 480, 493, 498, 504, 519, 530, 548, 570, 602, 604, 709, 713, 746, 749, 846, 848, 1068, 1072, 1126, 1128, 1406, 1426, 1542, 1547, 1641, 1645, 1648, 1675, 2108, 2116, 3383, 3399, 3410, 3425, 3524, 3525, 3528, 3545], "q = (0, 1/2, 1/2)": [40, 50, 57, 57, 72, 72, 89, 104, 106, 110, 131, 134, 147, 149, 158, 163, 170, 177, 182, 188, 210, 219, 227, 231, 308, 413, 421, 455, 462, 469, 475, 480, 491, 498, 502, 520, 526, 552, 567, 603, 603, 709, 714, 747, 749, 845, 849, 1067, 1073, 1126, 1128, 1408, 1431, 1540, 1549, 1638, 1648, 1655, 1660, 2102, 2125, 3384, 3387, 3414, 3427, 3523, 3525, 3528, 3546], "q = (1/2, 1/2, 1/2)": [53, 69, 77, 87, 93, 106, 109, 113, 113, 125, 128, 132, 139, 142, 161, 166, 169, 177, 189, 191, 207, 217, 225, 239, 305, 412, 424, 460, 468, 470, 475, 488, 493, 511, 539, 559, 561, 576, 584, 621, 621, 707, 708, 744, 747, 842, 847, 1068, 1072, 1126, 1126, 1392, 1407, 1547, 1557, 1639, 1645, 1650, 1651, 2092, 2097, 3383, 3384, 3408, 3410, 3523, 3523, 3528, 3533], "q = (1/2, 0, 1/2)": [55, 60, 70, 78, 95, 100, 100, 110, 118, 124, 135, 136, 146, 150, 158, 168, 170, 178, 186, 191, 207, 224, 229, 235, 306, 415, 422, 450, 462, 470, 474, 489, 493, 511, 531, 557, 562, 578, 604, 619, 631, 703, 709, 738, 745, 844, 846, 1067, 1073, 1126, 1127, 1395, 1402, 1548, 1554, 1642, 1645, 1648, 1652, 2092, 2097, 3384, 3386, 3403, 3410, 3523, 3523, 3528, 3533], "q = (1/2, 0, 0)": [56, 63, 67, 71, 88, 97, 112, 119, 123, 124, 127, 132, 143, 150, 159, 168, 174, 176, 185, 194, 207, 223, 227, 237, 307, 414, 423, 452, 459, 468, 475, 490, 493, 509, 533, 550, 567, 579, 610, 622, 626, 704, 709, 740, 743, 842, 848, 1068, 1072, 1126, 1127, 1397, 1400, 1547, 1556, 1637, 1646, 1649, 1654, 2093, 2096, 3383, 3385, 3406, 3408, 3522, 3523, 3528, 3534], "q = (1/2, 1/2, 0)": [65, 69, 71, 79, 103, 107, 108, 111, 119, 119, 128, 134, 138, 153, 156, 159, 167, 177, 189, 191, 203, 220, 227, 238, 306, 413, 424, 463, 466, 469, 470, 491, 492, 510, 538, 549, 568, 572, 593, 621, 623, 707, 708, 739, 750, 844, 845, 1067, 1072, 1125, 1127, 1394, 1405, 1550, 1554, 1642, 1643, 1647, 1652, 2093, 2096, 3383, 3384, 3404, 3415, 3523, 3523, 3528, 3533]}, "dispersion_cm-1": {"(ζ, 0, 0)": {"ζ = 0": [0, 0, 0, 61, 74, 86, 96, 100, 111, 116, 119, 142, 149, 149, 156, 165, 174, 177, 180, 191, 211, 217, 227, 231, 307, 410, 424, 452, 461, 469, 477, 487, 490, 500, 519, 527, 548, 562, 577, 602, 604, 708, 713, 747, 751, 844, 849, 1070, 1071, 1126, 1127, 1412, 1418, 1540, 1550, 1637, 1645, 1650, 1657, 2102, 2114, 3383, 3384, 3412, 3417, 3524, 3527, 3528, 3542], "ζ = 1/4*": [37, 55, 64, 76, 82, 95, 103, 106, 114, 119, 128, 137, 146, 149, 157, 159, 170, 174, 178, 197, 212, 220, 227, 234, 307, 412, 424, 453, 463, 470, 474, 489, 490, 509, 525, 541, 552, 570, 594, 612, 614, 705, 712, 744, 747, 843, 848, 1069, 1071, 1126, 1127, 1404, 1410, 1543, 1553, 1637, 1646, 1649, 1655, 2099, 2103, 3383, 3384, 3408, 3413, 3523, 3525, 3528, 3537], "ζ = 1/2": [56, 63, 67, 71, 88, 97, 112, 119, 123, 124, 127, 132, 143, 150, 159, 168, 174, 176, 185, 194, 207, 223, 227, 237, 307, 414, 423, 452, 459, 468, 475, 490, 493, 509, 533, 550, 567, 579, 610, 622, 626, 704, 709, 740, 743, 842, 848, 1068, 1072, 1126, 1127, 1397, 1400, 1547, 1556, 1637, 1646, 1649, 1654, 2093, 2096, 3383, 3385, 3406, 3408, 3522, 3523, 3528, 3534]}, "(0, ζ, 0)": {"ζ = 0": [0, 0, 0, 62, 74, 86, 98, 100, 111, 116, 120, 142, 148, 149, 156, 165, 167, 177, 180, 188, 211, 214, 231, 237, 308, 410, 423, 452, 461, 469, 477, 488, 490, 490, 500, 519, 532, 548, 569, 602, 604, 710, 713, 747, 750, 844, 850, 1070, 1071, 1126, 1127, 1412, 1420, 1541, 1550, 1637, 1645, 1650, 1672, 2114, 2114, 3383, 3402, 3412, 3426, 3523, 3527, 3528, 3547], "ζ = 1/4*": [25, 28, 47, 60, 73, 82, 91, 97, 106, 115, 124, 140, 144, 148, 156, 168, 171, 178, 179, 188, 210, 215, 230, 235, 308, 411, 423, 454, 460, 469, 478, 482, 492, 495, 502, 519, 531, 548, 569, 602, 604, 710, 713, 746, 749, 845, 849, 1069, 1071, 1127, 1128, 1408, 1423, 1541, 1549, 1639, 1646, 1649, 1674, 2111, 2116, 3383, 3401, 3410, 3426, 3523, 3526, 3528, 3546], "ζ = 1/2": [39, 49, 56, 67, 70, 77, 87, 93, 108, 111, 131, 134, 141, 145, 152, 170, 177, 178, 181, 186, 210, 216, 229, 232, 308, 413, 422, 455, 461, 469, 477, 480, 493, 498, 504, 519, 530, 548, 570, 602, 604, 709, 713, 746, 749, 846, 848, 1068, 1072, 1126, 1128, 1406, 1426, 1542, 1547, 1641, 1645, 1648, 1675, 2108, 2116, 3383, 3399, 3410, 3425, 3524, 3525, 3528, 3545]}, "(0, 0, ζ)": {"ζ = 0": [0, 0, 0, 61, 74, 86, 95, 100, 111, 118, 122, 138, 142, 149, 156, 164, 165, 177, 180, 188, 211, 214, 224, 231, 315, 410, 423, 452, 460, 469, 477, 479, 489, 490, 500, 519, 532, 548, 567, 602, 605, 710, 713, 747, 750, 844, 850, 1070, 1071, 1126, 1128, 1412, 1426, 1541, 1550, 1640, 1645, 1650, 1657, 2114, 2126, 3383, 3393, 3412, 3422, 3527, 3528, 3530, 3541], "ζ = 1/4*": [17, 26, 42, 54, 76, 84, 91, 103, 107, 118, 120, 138, 142, 152, 158, 164, 165, 174, 179, 186, 210, 215, 225, 230, 315, 411, 422, 453, 461, 468, 475, 479, 487, 493, 501, 519, 531, 550, 566, 602, 605, 710, 713, 747, 750, 845, 849, 1068, 1073, 1127, 1128, 1413, 1426, 1542, 1549, 1641, 1647, 1648, 1655, 2116, 2125, 3384, 3390, 3413, 3421, 3527, 3528, 3530, 3541], "ζ = 1/2": [28, 41, 45, 64, 72, 79, 97, 99, 106, 117, 118, 138, 142, 148, 162, 162, 168, 174, 179, 180, 209, 216, 227, 229, 314, 411, 422, 454, 461, 468, 473, 479, 487, 495, 502, 520, 529, 551, 566, 602, 605, 711, 713, 747, 750, 846, 848, 1067, 1074, 1127, 1128, 1414, 1426, 1542, 1548, 1644, 1646, 1651, 1651, 2118, 2124, 3386, 3387, 3415, 3419, 3527, 3527, 3529, 3541]}}, "density_of_states": {"bin_width_cm-1": 200, "percent_of_modes": [29, 7, 20, 9, 3, 6, 1, 5, 6, 0, 3, 0, 0, 0, 0, 0, 3, 9]}, "mean_frequency_cm-1": 945, "mean_frequency_by_element_cm-1": {"Co": 153, "C": 831, "N": 633, "H": 1685, "S": 247}, "debye_temperature_of_the_mean_frequency_K": 1813, "widest_gap_cm-1": 1245, "branch_groups": [{"branches": 24, "range_cm-1": [0, 245], "kinetic_energy_percent": {"S": 38, "N": 37, "C": 10, "Co": 10}}, {"branches": 1, "range_cm-1": [305, 315], "kinetic_energy_percent": {"Co": 53, "S": 19, "N": 15, "C": 12}}, {"branches": 2, "range_cm-1": [410, 425], "kinetic_energy_percent": {"N": 41, "S": 28, "H": 17, "C": 13}}, {"branches": 14, "range_cm-1": [446, 631], "kinetic_energy_percent": {"H": 45, "C": 30, "N": 19}}, {"branches": 2, "range_cm-1": [703, 715], "kinetic_energy_percent": {"S": 26, "N": 26, "C": 25, "H": 23}}, {"branches": 2, "range_cm-1": [737, 753], "kinetic_energy_percent": {"H": 81, "C": 14}}, {"branches": 2, "range_cm-1": [842, 850], "kinetic_energy_percent": {"N": 41, "S": 37, "C": 21}}, {"branches": 2, "range_cm-1": [1067, 1074], "kinetic_energy_percent": {"H": 78, "N": 21}}, {"branches": 2, "range_cm-1": [1125, 1129], "kinetic_energy_percent": {"H": 49, "N": 47}}, {"branches": 2, "range_cm-1": [1392, 1431], "kinetic_energy_percent": {"C": 52, "H": 30, "N": 17}}, {"branches": 2, "range_cm-1": [1540, 1557], "kinetic_energy_percent": {"H": 58, "C": 38}}, {"branches": 4, "range_cm-1": [1637, 1676], "kinetic_energy_percent": {"H": 61, "N": 23, "C": 16}}, {"branches": 2, "range_cm-1": [2092, 2135], "kinetic_energy_percent": {"C": 60, "N": 39}}, {"branches": 4, "range_cm-1": [3380, 3428], "kinetic_energy_percent": {"H": 96}}, {"branches": 4, "range_cm-1": [3522, 3557], "kinetic_energy_percent": {"H": 90}}], "zero_point_energy_meV_per_atom": 175.8, "vibrational_free_energy_meV_per_atom": {"50 K": 176, "100 K": 174, "200 K": 165, "298 K": 152, "600 K": 85, "1000 K": -47}, "vibrational_entropy_J_per_K_mol_atoms": {"50 K": 1.7, "100 K": 5.0, "200 K": 10.9, "298 K": 15.7, "600 K": 26.5, "1000 K": 36.3}, "isochoric_heat_capacity_J_per_K_mol_atoms": {"50 K": 3.2, "100 K": 6.5, "200 K": 10.6, "298 K": 13.3, "600 K": 17.7, "1000 K": 20.4}, "isochoric_specific_heat_at_298_K_J_per_g_K": 0.932, "mean_on_site_force_constant_N_per_m": {"Co": 114, "C": 772, "N": 789, "H": 262, "S": 218}, "rms_displacement_along_one_axis_at_298_K_Å": {"Co": 0.134, "C": 0.135, "N": 0.16, "H": 0.22, "S": 0.152}, "rms_displacement_along_one_axis_at_0_K_Å": {"Co": 0.053, "C": 0.064, "N": 0.075, "H": 0.148, "S": 0.064}, "rms_displacement_by_axis_at_298_K_Å": {"Co": {"a": 0.135, "b": 0.149, "c": 0.111}, "C": {"a": 0.137, "b": 0.141, "c": 0.125}, "N": {"a": 0.18, "b": 0.152, "c": 0.138}, "H": {"a": 0.26, "b": 0.193, "c": 0.185}, "S": {"a": 0.145, "b": 0.166, "c": 0.131}}}, "ground_state": {"method": "r²SCAN+rVV10", "program": "dft", "energy_above_hull_meV_per_atom": 109, "magnetic_order": "antiferromagnetic"}, "notes_on_the_results": {"notes": ["The zone's boundary is listed only where a wave doubles the cell. The softest mode there has 33% of its kinetic energy on S, 29% on Co, 24% on N and 12% on C.", "The displacements are rough, since they rest on long waves that slide layers, chains or molecules past one another.", "The forces are those of its calculated antiferromagnetic order at 0 K."]}, "run_times": {"this_property": ["r²SCAN+rVV10 single point, 325 runs (spin-polarised): from 26 s (46 atoms, 64 k-points) to 1.8 min (92 atoms, 32 k-points) on 16 vCPUs, summing to 6.1 h.", "PBEsol+U single point, 2 runs (46 atoms, 18 k-points, spin-polarised): 10 to 11 s each on 16 vCPUs (AMD EPYC).", "PBEsol+U search for the lowest filling of the orbitals (46 atoms, 8 k-points, spin-polarised, light settings): 32 s on 4 vCPUs (AMD EPYC).", "PBEsol+U relaxation, 2 runs (46 atoms, spin-polarised): 28 s (80 k-points, 2 steps) and 44 s (18 k-points, 12 steps) on 16 vCPUs (AMD EPYC).", "PBEsol+U single point with band energies, 3 runs (46 atoms, 80 k-points, spin-polarised): from 30 s (bands at 15 k-points) to 47 s (bands at 87 k-points) on 16 vCPUs (AMD EPYC), summing to 1.9 min.", "PBEsol+U DFPT permittivity and Born charges with their ground state (46 atoms, 32 k-points, further k-points of its own for the field's response, spin-polarised): 3.2 min on 16 vCPUs (AMD EPYC).", "phonopy, phonon spectrum and thermal properties from given force constants (23 atoms): 39 s on 4 vCPUs (Intel Xeon).", "phonopy, phonon density of states from given force constants (23 atoms): 4 s on 4 vCPUs (AMD EPYC).", "phonopy, phonon dispersion from given force constants (23 atoms): 2 s on 4 vCPUs (AMD EPYC).", "Together these used 100 vCPU-hours."]}}